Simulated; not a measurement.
{"property": "binding energies and charge levels of a defect pair", "host": "monoclinic HfO₂", "formula": "HfO2", "space_group": "P2_1/c", "defect": "Nb on a site of Hf next to an interstitial O", "symbol": "Nb_Hf–O_i", "method": "The defects' values and the gaps are calculated by DFT, and not measured. The main ones are the hybrid HSE06's, with PBE0's and r²SCAN's beside them where those were obtained. The program is the DFT code, a plane-wave PAW code, at 420 eV, with one mean-value k-point in each supercell. In every functional the cell is held at r²SCAN's lattice, and the host's sites and the distances between them are r²SCAN's. At each charge r²SCAN relaxed many starts in the small cell (sites, bonds made or broken, spins and random moves), and the best of those in the main cell. HSE06 then relaxed the best few at the charges that might be stable, with further starts where a carrier might settle on one atom. PBE0, whose gap is wider, relaxed HSE06's lowest states again. Charged cells have Kumagai and Oba's correction (Phys. Rev. B 89, 195205), by our own code, with the static permittivity. Band edges are the perfect crystal's in the same functional, a hybrid's from a coarse mesh plus r²SCAN's change to a fine one, and they aren't shifted to the measured gap. Some of the pair's states weren't run in PBE0 or the large cell. A hybrid's band edges have the atoms where its own relaxed perfect supercell has them. As a check of the size, r²SCAN's lowest structures were relaxed again in the large cell. There is no spin–orbit coupling, dispersion term or vibrational energy. Each run's spin is collinear and fixed. Open shells with no net spin were tried only on dangling bonds in a covalent crystal, or where some moments had turned over by themselves. Holes on separate anions were mostly tried only with parallel spins, so their net spin is undecided.", "known_error": "Against 60 measured levels of pairs, most of them in Si and none a deep one in an oxide, this method's HSE06 missed by 0.09 eV on average and by at most 0.42, so close levels or spins may be in the wrong order, and 14 of the 60 came out metastable or at or beyond a band's edge. Against 18 measured binding energies HSE06 missed by 0.21 eV on average and by at most 0.74, nearly always binding too strongly. Other functionals' values weren't checked against measurements. Levels in wide-gap oxides and nitrides are probably less sure, since they move with the share of exact exchange. The large cell moved about 95% of r²SCAN's levels and bindings by 0.09 eV or less, though it tends to move a layered host's further. Searching 61 defects again, with three times the random moves, found a lower state in HSE06 for 5 of them, by 0.2 to 0.5 eV, and at 7 of 183 stable charges.", "definitions": "The two parts are nearest neighbours of their kinds of site, and an interstitial lies beside its partner or on an atom beside it. A binding energy is the separate parts' energy less the pair's, so it's positive where they attract. At a fixed charge the parts share it in the cheapest way that their counted states allow, which may leave a hole (h⁺) or an electron (e⁻) to the crystal. At a given Fermi level each has its own stable charge, and electrons come and go at that level. A neutral defect is the lowest of its neutral state and its charged ones with their carriers given to the crystal, at the band's edge or self-trapped. Each charge has the lowest sites, shape and spin that were found for it, so a level may join states on unlike sites. Levels are thermodynamic. Stable charges, structures and unlabelled values are HSE06's. A level at or just beyond an edge is of a localised state, and may lie inside the real gap, above all where HSE06's is too narrow. Another functional's values are for the same charges, from its own valence band, and may lie outside its own gap. They're left out where no such state was obtained in it, or its lowest isn't counted. A state isn't counted if a carrier has over 30% of its weight spread on the far half of the atoms, so shallow, hydrogen-like levels are missing, and such a donor or acceptor shows as charged across the gap. Nor is one in which the host breaks down at an extreme charge, by joining its anions with more holes than the parts bring or by further atoms leaving their sites, though most that have a milder charge's shape do count, as do most pairs with v_O at +2. Such states weren't searched in full. Where a note says that a state is so much lower as another defect, with its parts further apart or in a distorted cell, that is before any charge correction. A state's energy is its cell's less the perfect cell's, with its electrons exchanged at the valence band's top and no reservoir for its atoms. Its nearest atoms are in Å from its middle. An atom's moment is the spin in its share of the cell, which can be a neighbour's dangling bond's. A small v is a vacancy.", "notes_with_values_in_HSE06_unless_they_name_another_method": ["Some of these results are doubtful; see the notes after them."], "band_gap_eV": {"HSE06": 5.72, "PBE0": 6.48, "r2SCAN": 4.59}, "binding_energies": {"at_fixed_charge": [{"reaction": "Nb_Hf(+1) + O_i(+2) → Nb_Hf–O_i(+3)", "binding_eV": {"HSE06": -0.39, "r2SCAN": -0.39}}, {"reaction": "Nb_Hf(+1) + O_i(+1) → Nb_Hf–O_i(+2)", "binding_eV": {"HSE06": -0.2, "r2SCAN": -0.21}}, {"reaction": "Nb_Hf(+1) + O_i(0) → Nb_Hf–O_i(+1)", "binding_eV": {"HSE06": -0.14, "PBE0": -0.14, "r2SCAN": -0.12, "r2SCAN_in_the_large_cell": -0.13}}, {"reaction": "Nb_Hf(+1) + O_i(-2) → Nb_Hf–O_i(-1)", "binding_eV": {"HSE06": 0.67, "PBE0": 0.67, "r2SCAN": 0.66, "r2SCAN_in_the_large_cell": 0.69}}, {"reaction": "Nb_Hf(0) + O_i(-2) → Nb_Hf–O_i(-2)", "binding_eV": {"HSE06": 0.19, "PBE0": 0.19, "r2SCAN": 0.21, "r2SCAN_in_the_large_cell": 0.21}}, {"reaction": "Nb_Hf(-1) + O_i(-2) → Nb_Hf–O_i(-3)", "binding_eV": {"HSE06": -0.07, "PBE0": -0.07, "r2SCAN": -0.06, "r2SCAN_in_the_large_cell": -0.07}}], "by_fermi_level_in_HSE06": [{"fermi_level": "the host's own trapped hole's", "reaction": "Nb_Hf(+1) + O_i(+2) → Nb_Hf–O_i(+3)", "binding_eV": {"HSE06": -0.39}}, {"fermi_level": "mid-gap", "reaction": "Nb_Hf(+1) + O_i(-2) → Nb_Hf–O_i(-1)", "binding_eV": {"HSE06": 0.67}}, {"fermi_level": "the conduction band's bottom", "reaction": "Nb_Hf(-1) + O_i(-2) → Nb_Hf–O_i(-3)", "binding_eV": {"HSE06": -0.07}}], "between_neutral_defects_in_HSE06": {"binding_eV": {"HSE06": 1.2}, "with_their_carriers_in_the_crystal": []}}, "stable_charges_in_HSE06": [3, 2, 1, -1, -2, -3], "charge_transition_levels": [{"transition": "(+3/+2)", "above_valence_band_eV": {"HSE06": 0.72, "r2SCAN": -0.19}, "below_conduction_band_in_HSE06_eV": 5.01}, {"transition": "(+2/+1)", "above_valence_band_eV": {"HSE06": 0.87, "r2SCAN": 0.23}, "below_conduction_band_in_HSE06_eV": 4.85}, {"transition": "(+1/-1)", "above_valence_band_eV": {"HSE06": 2.09, "PBE0": 2.47, "r2SCAN": 1.26, "r2SCAN_in_the_large_cell": 1.25}, "below_conduction_band_in_HSE06_eV": 3.63}, {"transition": "(-1/-2)", "above_valence_band_eV": {"HSE06": 4.25, "PBE0": 4.63, "r2SCAN": 3.61, "r2SCAN_in_the_large_cell": 3.63}, "below_conduction_band_in_HSE06_eV": 1.47}, {"transition": "(-2/-3)", "above_valence_band_eV": {"HSE06": 4.79, "PBE0": 5.18, "r2SCAN": 4.03, "r2SCAN_in_the_large_cell": 4.04}, "below_conduction_band_in_HSE06_eV": 0.93}], "levels_of_metastable_charges_between": [{"transition": "(+1/0)", "above_valence_band_eV": {"HSE06": 2.43, "r2SCAN": 1.5}, "below_conduction_band_in_HSE06_eV": 3.29}, {"transition": "(0/-1)", "above_valence_band_eV": {"HSE06": 1.76, "r2SCAN": 1.03}, "below_conduction_band_in_HSE06_eV": 3.96}], "parts_alone": {"Nb_Hf": {"stable_charges_in_HSE06": [1, 0, -1], "charge_transition_levels": [{"transition": "(+1/0)", "above_valence_band_eV": {"HSE06": 3.77, "PBE0": 4.15, "r2SCAN": 3.15, "r2SCAN_in_the_large_cell": 3.15}, "below_conduction_band_in_HSE06_eV": 1.95}, {"transition": "(0/-1)", "above_valence_band_eV": {"HSE06": 4.53, "PBE0": 4.92, "r2SCAN": 3.76, "r2SCAN_in_the_large_cell": 3.76}, "below_conduction_band_in_HSE06_eV": 1.19}]}, "O_i": {"stable_charges_in_HSE06": [2, 1, 0, -2], "charge_transition_levels": [{"transition": "(+2/+1)", "above_valence_band_eV": {"HSE06": 0.91, "PBE0": 1.3, "r2SCAN": -0.01, "r2SCAN_in_the_large_cell": -0.01}, "below_conduction_band_in_HSE06_eV": 4.81}, {"transition": "(+1/0)", "above_valence_band_eV": {"HSE06": 0.92, "PBE0": 1.29, "r2SCAN": 0.31, "r2SCAN_in_the_large_cell": 0.32}, "below_conduction_band_in_HSE06_eV": 4.8}, {"transition": "(0/-2)", "above_valence_band_eV": {"HSE06": 2.5, "PBE0": 2.88, "r2SCAN": 1.65, "r2SCAN_in_the_large_cell": 1.66}, "below_conduction_band_in_HSE06_eV": 3.22}], "levels_of_metastable_charges_between": [{"transition": "(0/-1)", "above_valence_band_eV": {"HSE06": 2.89, "PBE0": 3.28, "r2SCAN": 1.93, "r2SCAN_in_the_large_cell": 1.95}, "below_conduction_band_in_HSE06_eV": 2.83}, {"transition": "(-1/-2)", "above_valence_band_eV": {"HSE06": 2.1, "PBE0": 2.48, "r2SCAN": 1.38, "r2SCAN_in_the_large_cell": 1.37}, "below_conduction_band_in_HSE06_eV": 3.62}]}}, "states": [{"method": "HSE06", "charge": 3, "stable_for_fermi_levels_eV": [0.0, 0.72], "net_spin_μB": 0, "structure": "One O lies between the sites, with 2 O at 1.42 to 1.44 Å and 2 Hf at 2.29 to 2.62 Å. One Nb lies on a 7-fold site of Hf, with 7 O at 1.91 to 2.17 Å. Those two atoms are 3.08 Å apart.", "energy_eV": {"HSE06": 10602.674}, "of_which_Kumagai_Oba_correction_eV": 0.774, "nearest_atoms": ["O -0.69 -1.34 -0.32", "Nb 0.69 1.34 0.32", "O -0.99 -0.01 0.09", "O -0.65 -2.22 0.82", "O -0.64 2.52 0.99", "O 2.08 2.36 -0.61", "O 1.14 -0.14 1.65", "O -0.20 1.86 -1.45", "O 1.66 2.28 1.89", "O 1.59 -0.21 -0.89", "Hf -2.67 -1.40 0.82", "O -0.75 -0.61 -2.64", "O -0.20 -3.35 -1.63", "Hf 0.93 -1.76 -2.33", "O -3.10 -2.85 -0.65", "O -3.42 -0.30 -0.86"], "next_state_found": {"method": "HSE06", "higher_by_eV": {"HSE06": 0.04}, "net_spin_μB": 0, "structure": "One O lies between the sites, with 2 O at 1.42 to 1.43 Å, 1 Hf at 2.28 Å and 1 Nb at 2.61 Å. One Nb lies on a 7-fold site of Hf, with 8 O at 1.94 to 2.61 Å. Those two atoms are 2.61 Å apart."}}, {"method": "HSE06", "charge": 2, "stable_for_fermi_levels_eV": [0.72, 0.87], "net_spin_μB": 1, "structure": "One O lies between the sites, with 1 O at 1.35 Å and 3 Hf at 2.18 to 2.79 Å. One Nb lies on a 7-fold site of Hf, with 7 O at 1.91 to 2.17 Å. Those two atoms are 2.99 Å apart. Its largest moments, in μB, are 0.54 on O, 0.20 on O and 0.17 on O.", "energy_eV": {"HSE06": 10603.389}, "of_which_Kumagai_Oba_correction_eV": 0.34, "nearest_atoms": ["O -0.74 -1.24 -0.38", "Nb 0.74 1.24 0.38", "O -0.98 0.00 0.10", "O -0.59 2.44 1.05", "O 2.13 2.24 -0.56", "O 1.17 -0.25 1.68", "O 1.71 2.17 1.96", "O -0.16 1.77 -1.42", "O 1.63 -0.32 -0.84", "Hf -2.48 -1.62 0.88", "O -0.75 -2.74 1.22", "O -0.70 -0.68 -2.64", "O -0.22 -3.41 -1.53", "Hf 0.94 -1.87 -2.25", "O -3.36 -0.44 -0.82", "Hf -1.95 0.75 -1.91", "O -3.06 -3.01 -0.59"], "next_state_found": {"method": "HSE06", "higher_by_eV": {"HSE06": 0.11}, "net_spin_μB": 1, "structure": "One O lies between the sites, with 1 O at 1.36 Å, 2 Hf at 2.16 to 2.78 Å and 1 Nb at 2.62 Å. One Nb lies on a 7-fold site of Hf, with 8 O at 1.92 to 2.62 Å. Those two atoms are 2.62 Å apart. Its largest moments, in μB, are 0.54 on O, 0.21 on O and 0.16 on O."}}, {"method": "HSE06", "charge": 1, "stable_for_fermi_levels_eV": [0.87, 2.09], "net_spin_μB": 0, "structure": "One Nb lies on a 7-fold site of Hf, with 7 O at 1.92 to 2.26 Å. One O lies 0.87 Å from a 3-fold site of O, with 1 O at 1.45 Å and 2 Hf at 2.17 Å. Those two atoms are 2.79 Å apart.", "energy_eV": {"HSE06": 10604.256}, "of_which_Kumagai_Oba_correction_eV": 0.075, "nearest_atoms": ["O 0.23 0.12 1.37", "Nb -0.23 -0.12 -1.37", "O 0.74 0.91 0.26", "O 0.95 1.24 -2.04", "O 1.35 -1.18 -0.96", "O -0.83 -1.55 -2.64", "O -1.66 0.90 -0.35", "O -1.32 0.88 -2.89", "Hf 2.25 -0.58 0.95", "Hf -0.67 2.09 1.47", "O -1.26 -1.68 -0.09", "O -0.01 1.55 3.45", "O 1.19 -2.23 1.58", "O -2.25 0.93 2.34", "O -1.72 -1.60 2.55", "O 2.87 0.91 2.33", "Hf -1.07 -0.12 3.99"], "next_state_found": {"method": "HSE06", "higher_by_eV": {"HSE06": 0.23}, "net_spin_μB": 0, "structure": "One Nb lies on a 7-fold site of Hf, with 7 O at 1.91 to 2.18 Å. One O lies between the sites, with 1 O at 1.43 Å and 4 Hf at 2.12 to 2.88 Å. Those two atoms are 2.90 Å apart."}}, {"method": "HSE06", "charge": 0, "stable_for_fermi_levels_eV": null, "net_spin_μB": 1, "structure": "One O lies between the sites, with 5 O at 2.04 to 2.64 Å and 3 Hf at 2.11 to 2.35 Å. One Nb lies on a 7-fold site of Hf, with 7 O at 1.93 to 2.33 Å. Those two atoms are 3.66 Å apart. Its largest moments, in μB, are 0.59 on O and 0.39 on O.", "energy_eV": {"HSE06": 10606.682}, "of_which_Kumagai_Oba_correction_eV": 0}, {"method": "HSE06", "charge": -1, "stable_for_fermi_levels_eV": [2.09, 4.25], "net_spin_μB": 0, "structure": "One Nb lies on a 7-fold site of Hf, with 8 O at 1.93 to 2.45 Å. One O lies between the sites, with 1 Nb at 1.98 Å, 2 Hf at 2.17 to 2.22 Å and 6 O at 2.27 to 2.73 Å. Those two atoms are 1.98 Å apart. Of the host's other atoms, these have drawn together: Hf–O from 3.73 to 2.83 Å.", "energy_eV": {"HSE06": 10608.439}, "of_which_Kumagai_Oba_correction_eV": 0.088, "nearest_atoms": ["Nb 0.26 -0.93 0.23", "O -0.26 0.93 -0.23", "O -1.00 -0.28 1.54", "O -1.18 -2.21 -0.06", "O -0.13 -0.79 -1.81", "O 2.03 -0.06 -0.63", "Hf -2.18 1.37 0.67", "Hf 0.79 1.05 -2.19", "O 1.09 -2.50 1.68", "O 1.53 -0.02 1.91", "O 1.55 -2.68 -0.90", "O -1.36 3.17 0.07", "O 1.61 2.56 -0.90", "O -0.87 2.16 -2.59", "O 1.10 2.61 1.72", "O -3.03 -0.05 -0.69"], "next_state_found": {"method": "HSE06", "higher_by_eV": {"HSE06": 0.13}, "net_spin_μB": 0, "structure": "One Nb lies on a 7-fold site of Hf, with 8 O at 1.93 to 2.43 Å. One O lies between the sites, with 1 Nb at 2.02 Å, 2 Hf at 2.14 to 2.19 Å and 6 O at 2.32 to 2.55 Å. Those two atoms are 2.02 Å apart."}}, {"method": "HSE06", "charge": -2, "stable_for_fermi_levels_eV": [4.25, 4.79], "net_spin_μB": 1, "structure": "One O lies between the sites, with 1 Nb at 2.08 Å, 2 Hf at 2.08 to 2.17 Å and 6 O at 2.32 to 2.70 Å. One Nb lies on a 7-fold site of Hf, with 8 O at 2.03 to 2.36 Å. Those two atoms are 2.08 Å apart. Of the host's other atoms, these have drawn together: O–Hf from 3.73 to 2.81 Å. Its largest moments, in μB, are 0.77 on Nb.", "energy_eV": {"HSE06": 10612.69}, "of_which_Kumagai_Oba_correction_eV": 0.348, "nearest_atoms": ["O -0.30 -0.97 -0.24", "Nb 0.30 0.97 0.24", "O -1.02 0.23 1.60", "O -1.26 2.26 -0.05", "Hf -2.13 -1.33 0.68", "O -0.14 0.79 -1.84", "Hf 0.73 -1.06 -2.15", "O 2.03 -0.01 -0.65", "O 1.05 2.54 1.76", "O 1.53 0.00 1.96", "O 1.51 2.67 -0.86", "O -1.41 -3.19 0.11", "O 1.57 -2.61 -0.86", "O -0.92 -2.19 -2.57", "O 1.06 -2.62 1.76", "O -3.08 0.03 -0.66"], "next_state_found": {"method": "HSE06", "higher_by_eV": {"HSE06": 0.09}, "net_spin_μB": 1, "structure": "One Nb lies on a 7-fold site of Hf, with 8 O at 2.05 to 2.39 Å. One O lies between the sites, with 1 Nb at 2.08 Å, 2 Hf at 2.12 Å and 6 O at 2.33 to 2.64 Å. Those two atoms are 2.08 Å apart. Of the host's other atoms, these have drawn together: O–Hf from 3.73 to 2.86 Å. Its largest moments, in μB, are 0.78 on Nb."}}, {"method": "HSE06", "charge": -3, "stable_for_fermi_levels_eV": [4.79, 5.72], "net_spin_μB": 2, "structure": "One O lies between the sites, with 3 Hf at 2.05 to 2.18 Å and 5 O at 2.38 to 2.58 Å. One O lies between the sites, with 3 Hf at 2.07 to 2.64 Å, 1 Nb at 2.20 Å and 5 O at 2.38 to 2.67 Å. One Nb lies on a 7-fold site of Hf, with 7 O at 2.06 to 2.35 Å. A 3-fold site of O is empty, 1.43 Å from the O, 1.01 Å from the O and 2.20 Å from the Nb. Its largest moments, in μB, are 1.46 on Nb.", "energy_eV": {"HSE06": 10617.48}, "of_which_Kumagai_Oba_correction_eV": 0.771, "nearest_atoms": ["O 0.23 0.42 -1.60", "O -0.57 -0.82 0.28", "Nb 0.54 0.49 1.65", "Hf -1.55 0.79 -0.65", "Hf 0.84 -1.51 -1.07", "O -0.76 -0.77 2.64", "O -1.13 1.62 1.21", "O 2.12 -0.54 0.55", "Hf 1.27 0.52 -3.52", "O 1.20 2.04 3.06", "O 1.73 -0.54 3.27", "O 1.63 2.13 0.38", "O 0.37 -1.31 -3.24", "O -0.86 2.67 -1.26", "O -3.10 -0.57 0.60", "O 2.10 2.07 -2.25", "O 2.60 -0.52 -2.03", "O -0.75 -2.77 -1.43", "Hf -2.24 -1.94 1.98", "O -0.37 1.67 -3.94", "O -2.54 -0.54 -2.04", "O -1.18 -3.53 1.28"], "next_state_found": {"method": "HSE06", "higher_by_eV": {"HSE06": 0.4}, "net_spin_μB": 2, "structure": "One O lies between the sites, with 2 Hf at 2.05 to 2.15 Å, 1 Nb at 2.13 Å and 5 O at 2.40 to 2.55 Å. One O lies between the sites, with 3 Hf at 2.08 to 2.66 Å, 1 Nb at 2.13 Å and 5 O at 2.36 to 2.64 Å. One Nb lies 0.43 Å from a 7-fold site of Hf, with 8 O at 2.12 to 2.64 Å. A 3-fold site of O is empty, 1.44 Å from the O, 1.02 Å from the O and 1.64 Å from the Nb. Its largest moments, in μB, are 1.47 on Nb."}}, {"method": "HSE06", "charge": -4, "stable_for_fermi_levels_eV": null, "net_spin_μB": 1, "structure": "One O lies between the sites, with 3 Hf at 2.06 to 2.69 Å, 1 Nb at 2.24 Å and 4 O at 2.35 to 2.60 Å. One O lies between the sites, with 3 Hf at 2.05 to 2.17 Å and 5 O at 2.38 to 2.58 Å. One Nb lies on a 7-fold site of Hf, with 7 O at 2.06 to 2.40 Å. A 3-fold site of O is empty, 1.01 Å from the O, 1.44 Å from the O and 2.28 Å from the Nb. Its largest moments, in μB, are 1.20 on Nb.", "energy_eV": {"HSE06": 10623.667}, "of_which_Kumagai_Oba_correction_eV": 1.326}, {"method": "HSE06", "charge": -5, "stable_for_fermi_levels_eV": null, "net_spin_μB": 0, "structure": "One O lies between the sites, with 3 Hf at 2.05 to 2.49 Å, 4 O at 2.36 to 2.58 Å and 1 Nb at 2.52 Å. One O lies between the sites, with 3 Hf at 2.05 to 2.21 Å and 5 O at 2.39 to 2.58 Å. One Nb lies 0.38 Å from a 7-fold site of Hf, with 7 O at 2.09 to 2.52 Å. A 3-fold site of O is empty, 1.12 Å from the O, 1.38 Å from the O and 2.50 Å from the Nb. Of the host's other atoms, these have drawn together: Hf–Hf from 3.91 to 3.28 Å.", "energy_eV": {"HSE06": 10629.793}, "of_which_Kumagai_Oba_correction_eV": 2.01}], "search": {"charges_tried": [-5, -4, -3, -2, -1, 0, 1, 2, 3], "r2SCAN_relaxations_in_the_small_cell": 594, "r2SCAN_relaxations_in_the_main_cell": 75, "HSE06_relaxations": 58}, "host_crystal": {"lattice": "relaxed in r²SCAN", "primitive_cell_Å": ["5.1140 0.0000 -0.0063", "0.0000 5.1815 0.0000", "-0.8642 0.0000 5.2243"], "atoms_Å": ["Hf 0.8923 0.2168 1.5230", "Hf 3.3574 4.9648 3.6950", "Hf 3.7896 2.8075 1.0828", "Hf 0.4602 2.3740 4.1351", "O -0.1845 3.8465 2.7241", "O 4.4343 1.3350 2.4938", "O 4.0022 1.2557 5.1060", "O 0.2476 3.9258 0.1120", "O 1.6318 0.8613 3.4243", "O 2.6180 4.3202 1.7937", "O 2.1859 3.4521 4.4058", "O 2.0639 1.7294 0.8121"], "static_permittivity_in_r2SCAN_xx_yy_zz": [19.8, 18.3, 15.0], "supercells": {"small": {"atoms": 96, "nearest_image_Å": 10.6}, "main": {"atoms": 144, "nearest_image_Å": 12.4, "matrix": [[-1, 2, -1], [1, 2, 1], [2, -1, -1]], "k_point": [0.23, -0.23, -0.208]}, "large": {"atoms": 288, "nearest_image_Å": 15.9}}}, "notes_on_the_results": {"notes_with_values_in_HSE06_unless_they_name_another_method": ["The perfect crystal may itself gain by joining two O atoms where the Fermi level is near the valence band, so values there may be those of a metastable host.", "Nb_Hf–O_i(+1) was, in r²SCAN, 0.19 eV lower with its parts further apart, which isn't counted.", "Nb_Hf–O_i(+1) was, in HSE06, 0.13 eV lower with its parts further apart, which isn't counted.", "Nb_Hf–O_i(-3) has more of the host's atoms off their sites than at -1, so its further carriers may be held by the rearranged host as much as by the defect.", "In HSE06 the host traps a hole by itself, 0.12 eV from the band's edge, so a further one that a defect holds no more than 0.05 eV deeper isn't counted."]}, "run_times": ["search of many r²SCAN relaxations, four at a time, in the small cell, 14 runs (96 to 97 atoms): 1,772 to 6,909 s each on 16 vCPUs (AMD EPYC, Intel Xeon).", "r²SCAN relaxation, in the main cell, 76 runs: 79 to 857 s each on 8 vCPUs (AMD EPYC, Intel Xeon).", "HSE06 band edges, in the primitive cell (12 atoms): 17 s on 32 vCPUs (AMD EPYC).", "r²SCAN band edges, in the primitive cell, 2 runs (12 atoms): 8 to 42 s each on 32 vCPUs (AMD EPYC).", "HSE06 relaxation, in the main cell, 45 runs: 7 to 32 s each on one H100.", "r²SCAN relaxation, in the large cell: 94 s on 32 vCPUs (AMD EPYC).", "r²SCAN relaxation, in the large cell, 5 runs: 8 to 13 s each on one H100.", "PBE0 relaxation, in the main cell, 6 runs: 6 to 12 s each on one H100.", "PBE0 band edges, in the primitive cell (12 atoms): 15 s on 32 vCPUs (AMD EPYC).", "HSE06 relaxation, in the main cell, 14 runs: 290 to 4,307 s each on 16 vCPUs (Intel Xeon).", "HSE06 relaxation, in the main cell, which ended unfinished: 2,117 s on 16 vCPUs (Intel Xeon).", "HSE06 band edges, in the primitive cell (12 atoms): 31 s on 16 vCPUs (Intel Xeon).", "PBE0 band edges, in the primitive cell (12 atoms): 44 s on 16 vCPUs (Intel Xeon)."]}